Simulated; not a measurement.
{"formula": "ZnBeGe2N4", "space_group": "I-4", "property": "point defect", "of": {"defect": "Al on Ge's site", "site": ["Ge", "2d", 0, 0.5, 0.75]}, "method": {"name": "HSE06 supercell at one k-point, with the atoms held where r²SCAN left them after a search in PBEsol, and corrected for its size", "program": "VASP 6.6.1, with our DFT code for the band gap and the permittivities, and pydefect 0.10.1 for the correction", "known_error": "Only two deep acceptors' levels were checked, which were 0.06 and 0.13 eV deeper than measured; it binds localised holes less deeply than our study in r²SCAN, by up to 2 eV in the widest gaps."}, "notes": ["Charges from +1 to −1 were calculated, in a supercell of 80 atoms whose images lie 9.7 Å apart. There, at one mean-value k-point, away from Γ, VASP relaxed nine defect structures with PBEsol, and then, with r²SCAN, the best at each charge that the defect held. A relaxation stops, often at its first step in the second functional, once it is predicted to gain under 4 meV more in the first or 8 meV in the second, and that gain is counted. One that runs out of steps may have up to 50 meV left. The size correction (after Kumagai and Oba) uses a static permittivity of 9.7 to 9.8 by axis. Of two sites it is on the one that is lowest at a charge of −1, by 0.11 eV in PBEsol. Its other charges were started only there, and on another site its levels may differ.", "Only the nearest neighbours are listed, so longer bonds may be left out.", "The remaining notes are on the crystal's structure and ground state.", "The gap in r²SCAN is typically 20 to 30% too narrow, by our tests."], "caution": "Some of these results are doubtful; see the notes after them.", "structure": {"cell": {"a": 4.352, "c": 8.648}, "sites": [["Zn", "2a", 0, 0, 0], ["Be", "2c", 0, 0.5, 0.25], ["Ge", "2b", 0, 0, 0.5], ["Ge", "2d", 0, 0.5, 0.75], ["N", "8g", 0.2286, 0.2429, 0.3658]], "relaxed_in": "r²SCAN", "starting_structure": "a calculated one from the Open Quantum Materials Database"}, "values": {"host_band_gap_eV": 3.83, "stable_charges": [0, -1], "further_charges_may_be_stable": true, "transition_levels": [{"charges": "0/-1", "above_valence_band_eV": null, "below_conduction_band_eV": null}]}, "ground_state": {"method": "r²SCAN", "program": "our DFT code", "energy_above_hull_meV_per_atom": 38, "magnetic_order": "none"}, "notes_on_the_results": {"notes": ["VASP then ran HSE06 on two of the defect's structures and on the perfect cell, with the atoms held. Those are the states that were stable in r²SCAN or might become so, and the hybrid hasn't tested any other charge. The valence-band top is the perfect cell's highest level, moved by r²SCAN's step from its k-point to the true top, and the gap of 3.8 eV is HSE06's by our DFT code.", "As the Fermi level rises through the gap, the defect's charge goes from 0 to −1. (0/−1) isn't settled: at a charge of 0, the study in r²SCAN, with self-interaction taken out, traps its hole, and the hybrid binds it less than that study does, and by under 0.6 eV if at all, on a structure from that study. It isn't known whether the defect can turn positive.", "Counting from the valence-band top, the study from r²SCAN's energies, in the same gap, has (0/−1) at 0.43 eV. That study's energy at a charge of 0 isn't plain r²SCAN's, whose self-interaction tends to spread a carrier. The trapped hole's energy is taken from its orbital, as calculated in the same structure without that carrier.", "At a charge of −1, it has 4 N at 1.88 Å, where Ge had 4 N at 1.87 Å.", "With self-interaction taken out, the study in r²SCAN traps a hole 0.43 eV from the valence-band top, at a charge of 0. Methods can differ by half an eV or more on such a carrier, even on one structure.", "These further numbers aren't settled. A state at a charge of 0 isn't counted, since a carrier is bound less than in r²SCAN with its self-interaction taken out. If it is counted, then by HSE06's own states, at 0 and −1, (0/−1) lies 0.29 eV above the valence-band top.", "No starting structure put a second hole into the first one's distortion, so a state with two may lie lower than any here, which would deepen its level or add one.", "HSE06 often makes so wide a gap too narrow, by a few tenths of an eV or, in the widest, by over 2 eV, so levels may lie further from one edge or both than is given, and one just inside the true gap may be missed."]}, "run_times": {"this_property": ["Our DFT code, r²SCAN single point (8 atoms, 128 k-points): 4 s on 4 vCPUs (AMD EPYC 9R45).", "Our DFT code, HSE06 single point (8 atoms, 128 k-points): 15 s on 16 vCPUs (AMD EPYC).", "Our DFT code, r²SCAN single point with band energies (8 atoms, 245 k-points, bands at 4 k-points): 8 s on 4 vCPUs (AMD EPYC).", "Our DFT code, r²SCAN DFPT Γ-point phonons, permittivity and Born charges with their ground state (8 atoms, 6×6×6 k-mesh, further k-points of its own for the field's response): 18 s on 16 vCPUs (AMD EPYC).", "pydefect, finite-size charge corrections, 12 runs: 2 to 3 s each on 4 vCPUs (AMD EPYC), summing to 29 s.", "Its runs, timed or not, include those on the perfect crystal, and the semilocal search for the defect's structures."]}}